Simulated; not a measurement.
{"formula": "Ba3GdFe2O9", "space_group": "P3m1", "property": "relaxed structure and formation energy", "method": {"name": "r²SCAN+U (U = 2.5 eV on Fe)", "program": "dft", "known_error": "On oxides and halides with a U in our tests, it missed measured formation enthalpies by 0.03 eV per atom and volumes by 1% on average. Its competing phases and elements may have used any of our builds. Put on one zero, their energies agreed within 0.13 meV per atom in nine of ten, but about one magnetic run in fifty ended in another state."}, "notes": ["A learned potential took the relaxation's first steps, and DFT finished it. No distortion of lower symmetry was looked for, except any that an order of spins or orbitals brings, so the crystal may be unstable against one.", "The hull is built from a list of measured and predicted phases of these elements, in the same method. Most of those were relaxed by a learned potential and then loosely by DFT, which in a few left the potential's cell as it was.", "The energies of the metals with a U, and of O₂, F₂ and Cl₂, each have a shift that is fitted to measured formation enthalpies.", "A label such as Ba1 counts that element's sites, in the structure's order.", "The formation energy is relative to bcc Ba, ferromagnetic hcp Gd, Fe's fitted energy and O₂'s fitted energy.", "In our tests on oxides, the gap in r²SCAN with a U missed measured ones by 0.5 eV on average, and was about as often too wide as too narrow.", "r²SCAN+U can choose the wrong magnetic order, or give one to a crystal that really has none."], "caution": "Some of these results are doubtful; see the notes after them.", "values": {"formation_energy_eV_per_atom": -2.52, "energy_above_hull_meV_per_atom": 11, "band_gap_eV": 0.4, "gap_is_direct": false, "least_direct_gap_eV": 0.43, "density_g_per_cm3": 6.42, "volume_Å3_per_atom": 14.23, "magnetic_order": "ferrimagnetic", "kind_of_order_is_decided_in_this_method": true, "net_moment_μB_per_formula_unit": 8.0, "dimensions_of_bonding": 3, "is_polar": true, "nearest_neighbours_Å": {"Fe–O": 1.82, "Gd–O": 2.17, "Ba–O": 2.77}, "neighbours": {"Ba1, Ba3 and Ba5": "12 O at 2.77 to 3.17 Å", "Ba2": "12 O (3 at 2.90, 3 at 2.91 and 6 at 2.93 Å) [BaO₁₂ anticuboctahedron]", "Ba4": "12 O (6 at 2.93, 3 at 2.94 and 3 at 3.27 Å) [BaO₁₂ cuboctahedron]", "Ba6": "12 O (6 at 2.92, 3 at 3.04 and 3 at 3.05 Å) [BaO₁₂ cuboctahedron]", "Gd1 and Gd2": "6 O at 2.17 to 2.28 Å [GdO₆ octahedron]", "Fe1 and Fe3": "6 O at 1.82 to 1.92 Å [FeO₆ octahedron, angles 81 to 95°]", "Fe2": "6 O (3 at 1.83 and 3 at 1.97 Å) [FeO₆ octahedron, angles 79 to 95°]", "Fe4": "6 O (3 at 1.90 and 3 at 2.10 Å) [FeO₆ octahedron, uneven bonds, angles 75 to 95°]", "O1, O2, O5 and O6": "1 Fe at 1.82 to 1.90 Å, 1 Gd at 2.17 to 2.28 Å and 4 Ba at 2.90 to 3.27 Å", "O3 and O4": "2 Fe at 1.88 to 2.10 Å (83 to 84° apart) and 4 Ba at 2.77 to 3.04 Å"}, "shortest_distances_of_other_pairs_Å": {"Fe–Fe": 2.6, "Ba–Fe": 3.46, "Ba–Gd": 3.59, "Ba–Ba": 3.98}, "lowest_mixture_of_other_formulas": [{"formula": "BaGdFeO4", "space_group": "Pnma", "share_of_atoms": 0.467, "formation_energy_eV_per_atom": -2.909, "structure_is_by_analogy": true}, {"formula": "BaFeO3", "space_group": "R3m", "share_of_atoms": 0.333, "formation_energy_eV_per_atom": -2.208}, {"formula": "BaO2", "space_group": "I4/mmm", "share_of_atoms": 0.2, "formation_energy_eV_per_atom": -2.186, "structure_is_from": "the Materials Project"}], "energy_above_that_mixture_meV_per_atom": 11}, "structure": {"cell": {"a": 5.84, "c": 14.449}, "sites": [["Ba", "1a", 0, 0, 0], ["Ba", "1a", 0, 0, 0.4988], ["Ba", "1b", "1/3", "2/3", 0.1508], ["Ba", "1b", "1/3", "2/3", 0.8541], ["Ba", "1c", "2/3", "1/3", 0.3417], ["Ba", "1c", "2/3", "1/3", 0.6595], ["Gd", "1a", 0, 0, 0.2484], ["Gd", "1a", 0, 0, 0.7495], ["Fe", "1b", "1/3", "2/3", 0.409], ["Fe", "1b", "1/3", "2/3", 0.5891], ["Fe", "1c", "2/3", "1/3", 0.0905], ["Fe", "1c", "2/3", "1/3", 0.907], ["O", "3d", 0.1797, 0.8203, 0.6554], ["O", "3d", 0.1807, 0.8193, 0.3423], ["O", "3d", 0.4763, 0.5237, 0.4963], ["O", "3d", 0.5202, 0.4798, 0.0102], ["O", "3d", 0.8187, 0.1813, 0.1637], ["O", "3d", 0.8269, 0.1731, 0.8383]], "relaxed_in": "r²SCAN+U (U = 2.5 eV on Fe)", "before_relaxation": {"source": "a guess, made by putting other elements into another crystal's structure, and relaxing or resizing it with learned potentials", "space_group": "P6_3/mmc", "cell": {"a": 5.801, "c": 14.26}, "sites": [["Ba", "2b", 0, 0, 0.25], ["Ba", "4f", "1/3", "2/3", 0.099], ["Gd", "2a", 0, 0, 0], ["Fe", "4f", "1/3", "2/3", 0.6599], ["O", "6h", 0.524, 0.048, 0.25], ["O", "12k", 0.1808, 0.3616, 0.5912]]}}, "notes_on_the_results": {"notes": ["The crystal's relaxation began in space group P6_3/mmc with 30 atoms in the primitive cell, and didn't keep that symmetry.", "Through their 12 O, Ba1 and Ba2 each share faces with 6 Ba, 2 Gd and 6 Fe, and corners with 12 Ba. Through their 12 O, Ba3 to Ba6 each share faces with 7 Ba, 3 Gd and 4 Fe, and corners with 9 Ba and 3 Fe. Through its 6 O, each Gd shares faces with 8 Ba, and corners with 6 Fe. Through its 6 O, each Fe shares faces with 7 Ba and 1 Fe, and corners with 3 Ba and 3 Gd.", "Another structure of this formula, one built by analogy with a form of Ba₃GdRu₂O₉, in space group C2, lies 2 meV per atom below the crystal, which counts as a tie, and has nearly the same volume.", "Against the structure on which the magnetic orders were first compared, the lowest one's relaxation shifts atoms by up to 0.14 Å.", "Occupations of the d shells' natural orbitals, out of 1 for each spin, with U = 2.5 eV on Fe: Fe4, majority 1.00 × 3, 0.96 × 2 and minority 0.28 × 2, 0.12, 0.11 × 2; Fe2, majority 1.00, 0.99 × 2, 0.77 × 2 and minority 0.39 × 2, 0.19, 0.18 × 2; Fe1, majority 0.99 × 3, 0.68 × 2 and minority 0.43 × 2, 0.23 × 2, 0.22; Fe3, majority 0.99 × 3, 0.69 × 2 and minority 0.43 × 2, 0.23 × 2, 0.19.", "The electrons with a U may settle in several states, and this is the lowest that a search found in this cell.", "The band gap is indirect, from a point near k = (0.17, 0.17, 0) to K. Both edges of the gap belong to the majority spin. The least direct gap within one spin lies at a point near k = (0.17, 0.17, 0). Here k is in the reciprocal axes of the conventional cell."]}, "run_times": {"relaxation_and_ground_state": ["The learned potential PET-OMat, first guess at the structure, which DFT may not use (30 atoms): 13 s on 4 vCPUs (AMD EPYC).", "r²SCAN+U single point, 23 runs (30 atoms, spin-polarised): from 62 s (32 k-points) to 6.2 min (36 k-points) on 4 vCPUs (Intel Xeon), summing to 63 min.", "r²SCAN+U single point, 86 runs (spin-polarised): from 13 s (30 atoms, 108 k-points, light settings) to 1.9 min (60 atoms, 36 k-points, light settings) on 16 vCPUs, summing to 60 min.", "r²SCAN+U search for the lowest filling of the orbitals, 4 runs (30 atoms, 9 k-points, spin-polarised, light settings): 3.8 to 25 min each on 4 vCPUs (Intel Xeon), summing to 57 min.", "r²SCAN+U relaxation, 15 runs (spin-polarised): from 38 s (30 atoms, 147 k-points, 5 steps) to 11 min (60 atoms, 64 k-points, 11 steps) on 16 vCPUs, summing to 65 min.", "r²SCAN+U single point, 2 runs (30 atoms, spin-polarised): 3.0 min (32 k-points) and 44 min (36 k-points, light settings) on 4 vCPUs (Intel Xeon).", "r²SCAN+U single point, 3 runs (spin-polarised, light settings): from 95 s (30 atoms, 108 k-points) to 8.9 min (60 atoms, 54 k-points) on 16 vCPUs (Intel Xeon), summing to 12 min.", "r²SCAN+U single point with band energies, 3 runs (30 atoms, 144 k-points, spin-polarised): from 82 s (bands at 15 k-points) to 2.4 min (bands at 53 k-points) on 16 vCPUs (Intel Xeon), summing to 5.5 min.", "Together these used 49 vCPU-hours."]}}